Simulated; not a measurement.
{"formula": "ZnGaAlTe4", "space_group": "I-4", "property": "Bader charges", "method": {"name": "r²SCAN+rVV10, with Bader's analysis of the density", "program": "our DFT code", "known_error": "In our tests on over 100 crystals, our DFT code's and VASP's mean charges of an element differed by 0.01 e in the median, and by about 0.3 e at most, in perchlorates, where our DFT code's match a calculation with all the electrons."}, "notes": ["A Bader charge is not an oxidation state: in a salt it's usually smaller, and in an alloy it also counts how the atoms share the space.", "Our own script averages the atoms' charges, and gives any maximum of the density on a bond between two like atoms of a non-metal or metalloid to those atoms.", "The values leave out spin–orbit coupling.", "The remaining notes are on the crystal's structure and ground state.", "The gap in r²SCAN+rVV10 is typically 20 to 30% too narrow, by our tests.", "With spin–orbit coupling a gap in r²SCAN+rVV10 is usually too narrow, so it needn't be nearer the real one than the gap without."], "structure": {"cell": {"a": 5.985, "c": 11.837}, "sites": [["Zn", "2a", 0, 0, 0], ["Ga", "2c", 0, 0.5, 0.25], ["Al", "2b", 0, 0, 0.5], ["Te", "8g", 0.2341, 0.263, 0.6328]], "relaxed_in": "r²SCAN+rVV10", "starting_structure": "a calculated one from the Open Quantum Materials Database"}, "values": {"mean_charges_e": {"Zn": 0.58, "Ga": 0.7, "Al": 1.98, "Te": -0.81}, "mean_basin_volumes_Å3": {"Zn": 17.0, "Ga": 18.0, "Al": 8.5, "Te": 42.1}}, "ground_state": {"method": "r²SCAN+rVV10", "program": "our DFT code", "energy_above_hull_meV_per_atom": 1, "magnetic_order": "none"}, "run_times": {"this_property": ["Our DFT code, r²SCAN+rVV10 single point with Bader charges (7 atoms, 200 k-points): 26 s on 4 vCPUs (AMD EPYC)."]}}